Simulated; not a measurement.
{"formula": "NiRhGe2", "space_group": "Pmc2_1", "property": "electric field gradients and quadrupole couplings", "method": {"name": "r²SCAN", "program": "our DFT code", "known_error": "In our tests on 74 crystals, 83 quadrupole couplings of various elements lay typically 10% from the measured ones, and within 25% four times in five, though small ones can be far off."}, "notes": ["The gradients are for atoms at rest. Vzz is the tensor's principal value of largest size. A coupling is the size of eQVzz/h, for the isotope's tabulated quadrupole moment Q (Stone, IAEA, INDC(NDS)-0833, 2021). A site's number counts its element's sites in the structure's order.", "The gradient at Ni is less sure than the known error says. In our repeats of gradients over 0.3 × 10²¹ V/m² that passed our other checks, our DFT code's and VASP's sizes differed by over a quarter at 17 of 48 sites of Ni and 12 of 44 of Ir, against 4% of all others."], "caution": "Some of these results are doubtful; see the notes after them.", "values": {"sites": {"Ni": {"Vzz_1e21_V_per_m2": -2.07, "asymmetry": 0.26, "isotope": "61Ni", "quadrupole_coupling_size_MHz": 8.13, "highest_NQR_line_MHz": 4.11}, "Rh": {"Vzz_1e21_V_per_m2": 3.93, "asymmetry": 0.43}, "Ge1": {"Vzz_1e21_V_per_m2": -5.76, "asymmetry": 0.23, "Vzz_axis": "towards a neighbouring Ni", "isotope": "73Ge", "quadrupole_coupling_size_MHz": 27.3, "highest_NQR_line_MHz": 4.53}, "Ge2": {"Vzz_1e21_V_per_m2": -9.41, "asymmetry": 0.11, "Vzz_axis": "towards a neighbouring Rh", "isotope": "73Ge", "quadrupole_coupling_size_MHz": 44.6, "highest_NQR_line_MHz": 7.43}}}, "structure": {"cell": {"a": 3.37, "b": 6.106, "c": 5.529}, "sites": [["Ni", "2a", 0, 0.0514, 0], ["Rh", "2b", 0.5, 0.4401, 0.0053], ["Ge", "2a", 0, 0.3162, 0.3136], ["Ge", "2b", 0.5, 0.1665, 0.6901]], "relaxed_in": "r²SCAN", "starting_structure": "a calculated one from the Open Quantum Materials Database"}, "ground_state": {"method": "r²SCAN", "program": "our DFT code", "energy_above_hull_meV_per_atom": 0, "magnetic_order": "none"}, "notes_on_the_results": {"notes": ["By Löwdin's projections, Ge1's p orbital along the axis of Vzz holds 1.00 electrons, and the two across it 0.89 each on average; Ge2's p orbital along the axis of Vzz holds 1.02 electrons, and the two across it 0.90 each on average. These counts move charge from anions to cations, so they compare only between sites with like neighbours, and to about 0.03 electron. In our tests an imbalance of under 0.2 electron followed the gradient poorly.", "At Ni and Rh, a coarser mesh of k-points may change the gradient by up to a quarter, or by 0.04 × 10²¹ V/m² where it is small."]}, "run_times": {"this_property": ["Our DFT code, r²SCAN single point with electric field gradients, 2 runs (8 atoms): 24 s (1,664 k-points) and 51 s (3,520 k-points) on 16 vCPUs (AMD EPYC).", "Our DFT code, r²SCAN single point (8 atoms, 770 k-points): 57 s on 4 vCPUs (AMD EPYC).", "Together these used 24 vCPU-minutes."]}}